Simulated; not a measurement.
{"formula": "Li3SbS3", "space_group": "Pna2_1", "property": "second-order optical susceptibility", "method": {"name": "r²SCAN perturbation theory to third order, for the electrons at low frequency with the ions held", "program": "The DFT code, with our own scripts for the figures over directions", "known_error": "In our tests on 17 crystals with gaps over 1.5 eV in r²SCAN, a main entry was typically 15% from the one measured with infrared light and at worst 3 times it, in NaNO₂, and small entries were far rougher."}, "notes": ["The response has local fields but no excitons, and keeps r²SCAN's own gap, which is about 2.7 eV on its k-mesh, though a mesh can miss the band edges.", "d is half of χ⁽²⁾, in Voigt's notation with x, y and z along a, b and c. Symmetry, and Kleinman's at low frequency, gives the entries that aren't listed, and all change sign in the inverted crystal.", "A powder's d is Kurtz and Perry's root mean square over orientations, which ignores phase matching. The largest d is a size, without its sign.", "Miller's ratio is the powder's d over the cube of the mean linear susceptibility.", "The values leave out spin–orbit coupling.", "The remaining notes are on the crystal's structure and ground state.", "The gap in r²SCAN is typically 20 to 30% too narrow, by our tests."], "caution": "The crystal's structure or ground state is in some doubt; see the notes after the results.", "structure": {"cell": {"a": 8.005, "b": 6.796, "c": 10.128}, "sites": [["Li", "4a", 0.06, 0.0436, 0], ["Li", "4a", 0.0888, 0.3458, 0.4585], ["Li", "4a", 0.2431, 0.3747, 0.1588], ["Sb", "4a", 0.2368, 0.3948, 0.7751], ["S", "4a", 0.0368, 0.1384, 0.2663], ["S", "4a", 0.1607, 0.696, 0.4583], ["S", "4a", 0.178, 0.7041, 0.0818]], "relaxed_in": "r²SCAN", "starting_structure": "a calculated one from the Materials Project"}, "values": {"powder_d_pm_per_V": 2.32, "largest_d_with_pump_and_harmonic_polarised_alike_pm_per_V": 3.89, "light_polarised_for_that_d": "along c", "d_pm_per_V": {"d33": 3.88, "d32": 2.0, "d31": 0.02}, "refractive_indices_for_light_polarised": {"along a": 2.144, "along b": 2.244, "along c": 2.339}, "miller_ratio_pm_per_V": 0.035}, "ground_state": {"method": "r²SCAN", "program": "dft", "energy_above_hull_meV_per_atom": 0, "magnetic_order": "none"}, "notes_on_the_results": {"notes": ["The remaining notes are on the crystal's structure and ground state.", "Learned potentials relaxed some other structures of this formula and put them higher, and DFT didn't calculate them, so one may still be lower."]}, "run_times": {"this_property": ["r²SCAN DFPT Raman tensors and χ⁽²⁾ with their ground state (28 atoms, 36 k-points, further k-points of its own for the field's response): 7.7 min on 16 vCPUs (Intel Xeon)."]}}